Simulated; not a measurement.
{"formula": "Rb2CeYS4", "space_group": "P2/m", "property": "orbital make-up of the electronic states", "method": {"name": "r²SCAN+rVV10, with Löwdin's projections of the states", "program": "our DFT code", "known_error": "In our tests on 61 crystals, our DFT code and VASP agreed within 0.05 eV on a centre and 1 point on a share nine times in ten, but another choice of orbitals often changes a share by 10 to 60% of itself, and typically moves a centre by 0.1 eV, or by 0.3 for an early metal's d and 0.7 for a metal's p."}, "notes": ["Our DFT code projects the states on free atoms' orbitals, made orthogonal by Löwdin's method, and our own script averages over energy, so counts and shares are approximate.", "A shell's centre is the mean energy of the middle 80% of its filled states, over all its element's atoms, and its marks are the means around their 10% and 90% points. Its count includes its share of the bonds, so a formally empty shell has one too.", "Energies are from the valence-band top, and states are counted down to −12 eV, or −17 for Rb 4p, Ce 5d, Y 4d and S 3p. A shell may have gaps between its marks, so its centre is a mean and needn't be a level. Weight in a distant band can pull a mark far out, and the centre too.", "The shares of the highest filled and the lowest empty state are means over any states that are degenerate with them. Those within 0.3 eV can differ, since a flatter band nearby can outweigh that state.", "The rest of the states lies in shells that aren't named, such as most elements' outer s, or in no orbital, as between the atoms. Most metals' empty p shells aren't projected on, so their neighbours' counts and shares take in part of that weight.", "The d shells of Ce and Y are wide enough to take in part of the neighbours' states, so their weight in the filled states can be too high.", "These states are calculated without spin–orbit coupling, which would split Ce 4f and Rb 4p.", "The remaining notes are on the crystal's structure and ground state.", "r²SCAN leaves the 4f electron of trivalent Ce at the Fermi level, which can make an insulator a metal. A partly filled 4f shell has several states in r²SCAN, and a calculation can end in one that is up to 0.1 eV per atom above the lowest.", "Beside the open 4f shell of trivalent Ce, Eu or Yb, the gap in r²SCAN+rVV10 usually opens at the 4f levels, and was 4 to 8 times too narrow in our tests on five oxides.", "r²SCAN+rVV10 can choose the wrong magnetic order, or give one to a crystal that really has none."], "caution": "The crystal's structure or ground state is in some doubt; see the notes after the results.", "structure": {"cell": {"a": 7.183, "b": 4.143, "c": 7.973, "beta": 107.42}, "sites": [["Rb", "1a", 0, 0, 0], ["Rb", "1e", 0.5, 0.5, 0], ["Ce", "1f", 0, 0.5, 0.5], ["Y", "1g", 0.5, 0, 0.5], ["S", "2m", 0.2418, 0, 0.698], ["S", "2n", 0.2767, 0.5, 0.3051]], "relaxed_in": "r²SCAN+rVV10", "starting_structure": "a calculated one from the Alexandria database"}, "values": {"filled_shells": {"Rb 4p": {"electrons_per_atom": 6.0, "centre_eV": -11.98, "lower_mark_eV": -12.6, "upper_mark_eV": -11.7}, "Ce 5d": {"electrons_per_atom": 1.7, "centre_eV": null, "lower_mark_eV": null, "upper_mark_eV": -2.9}, "Ce 4f": {"electrons_per_atom": 1.2, "centre_eV": -0.34, "lower_mark_eV": -2.6, "upper_mark_eV": 0.0}, "Y 4d": {"electrons_per_atom": 1.7, "centre_eV": null, "lower_mark_eV": null, "upper_mark_eV": -2.9}, "S 3p": {"electrons_per_atom": 4.9, "centre_eV": -3.21, "lower_mark_eV": -4.2, "upper_mark_eV": -2.4}}, "shares_within_0.3_eV_of_the_valence_band_top_percent": {"Ce 4f": 99}, "shares_within_0.3_eV_of_the_conduction_band_bottom_percent": {"Ce 4f": 62, "Y 4d": 14, "Ce 5d": 14, "S 3p": 3, "the rest": 8}, "shares_of_the_highest_filled_state_percent": {"Ce 4f": 100}, "shares_of_the_lowest_empty_state_percent": {"Y 4d": 41, "Ce 5d": 33, "S 3p": 7, "the rest": 20}, "other_spins_edge_below_the_valence_band_top_eV": 2.03, "other_spins_edge_above_the_conduction_band_bottom_eV": 0.07, "top_and_bottom_have_opposite_spins": false}, "ground_state": {"method": "r²SCAN+rVV10", "program": "our DFT code", "energy_above_hull_meV_per_atom": 7, "magnetic_order": "ferromagnetic", "kind_of_order_is_decided_in_this_method": false}, "notes_on_the_results": {"notes": ["Part of Ce 5d lies far down, among the s bands, which pull its lower mark down to −13.0 eV, and can pull its centre too, which comes out at −4.62 eV, so neither is given as a value.", "Part of Y 4d lies far down, among the s bands, which pull its lower mark down to −12.8 eV, and can pull its centre too, which comes out at −4.45 eV, so neither is given as a value.", "The highest energy at which Rb 4p holds most of the states is −11.37 eV, and the next band begins 6.50 eV above that.", "The remaining notes are on the crystal's structure and ground state.", "The magnetic order is undecided, since the lowest states are too close to rank with confidence.", "The gap depends on the order: in r²SCAN+rVV10 and on the same k-points, another state, with opposed spins and no net moment, has a gap that is 0.08 eV wider."]}, "run_times": {"this_property": ["Our DFT code, r²SCAN+rVV10 single point with density of states (8 atoms, 140 k-points, 896-point k-mesh for the density of states, spin-polarised): 39 s on 16 vCPUs (AMD EPYC)."]}}